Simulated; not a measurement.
{"formula": "PdV2O6", "space_group": "C2/c", "property": "electric field gradients and quadrupole couplings", "method": {"name": "r²SCAN", "program": "dft", "known_error": "In our tests on 74 crystals, 83 quadrupole couplings of various elements lay typically 10% from the measured ones, and within 25% four times in five, though small ones can be far off."}, "notes": ["The gradients are for atoms at rest. Vzz is the tensor's principal value of largest size. A coupling is the size of eQVzz/h, for the isotope's tabulated quadrupole moment Q (Stone, IAEA, INDC(NDS)-0833, 2021). A site's number counts its element's sites in the structure's order."], "caution": "The crystal's structure or ground state is in some doubt; see the notes after the results.", "structure": {"cell": {"a": 10.116, "b": 8.434, "c": 5.916, "beta": 96.75}, "sites": [["Pd", "4e", 0, 0.0607, 0.25], ["V", "8f", 0.1991, 0.4038, 0.2287], ["O", "8f", 0.1351, 0.1081, 0.7385], ["O", "8f", 0.1426, 0.2191, 0.2374], ["O", "8f", 0.1453, 0.4905, 0.9598]], "relaxed_in": "r²SCAN", "starting_structure": "a calculated one from the Alexandria database"}, "values": {"sites": {"Pd": {"Vzz_1e21_V_per_m2": null}, "V": {"Vzz_1e21_V_per_m2": 2.63, "asymmetry": 0.27, "Vzz_axis": "at 50° to its shortest bond (to O)", "isotope": "51V", "quadrupole_coupling_size_MHz": 3.31, "highest_NQR_line_MHz": 0.704}, "O1": {"Vzz_1e21_V_per_m2": 6.31, "asymmetry": 0.56, "isotope": "17O", "quadrupole_coupling_size_MHz": 3.91, "highest_NQR_line_MHz": 1.11}, "O2": {"Vzz_1e21_V_per_m2": 6.34, "asymmetry": 0.34, "isotope": "17O", "quadrupole_coupling_size_MHz": 3.92, "highest_NQR_line_MHz": 1.15}, "O3": {"Vzz_1e21_V_per_m2": 3.66, "asymmetry": 0.13, "isotope": "17O", "quadrupole_coupling_size_MHz": 2.26, "highest_NQR_line_MHz": 0.677}}}, "ground_state": {"method": "r²SCAN", "program": "dft", "energy_above_hull_meV_per_atom": 19, "magnetic_order": "none"}, "notes_on_the_results": {"notes": ["In 10²¹ V/m², Vzz comes out as −20.6 (asymmetry 0.11) at Pd. That isn't given as a value, since it's what is left of large parts that cancel, on which our codes have disagreed.", "By Löwdin's projections, V's d orbitals hold 3.25 electrons, and dxy + dx²−y² − (dxz + dyz)/2 − dz² is +0.10, with z along the axis of Vzz. These counts move charge from anions to cations, so they compare only between sites with like neighbours, and to about 0.03 electron. A positive imbalance makes Vzz more positive, but uneven p orbitals, which aren't counted, often outweigh it.", "The remaining notes are on the crystal's structure and ground state.", "Learned potentials relaxed some other structures of this formula and put them higher, and DFT didn't calculate them, so one may still be lower.", "In our tests on compounds of Rh, Ir, Pd, Pt or Au with oxygen or a halogen, so narrow a gap in r²SCAN was typically 45 to 65% narrower than HSE06's, which may itself be too wide."]}, "run_times": {"this_property": ["r²SCAN single point with electric field gradients (18 atoms, 180 k-points): 12 s on 16 vCPUs (AMD EPYC).", "r²SCAN single point (18 atoms, 180 k-points): 12 s on 16 vCPUs (AMD EPYC).", "Together these used 6.4 vCPU-minutes."]}}